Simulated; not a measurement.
{"formula": "Y2Pd2Cu15", "space_group": "R-3m", "property": "vacancy", "of": {"defect": "Pd vacancy", "charge": 0}, "method": {"name": "r²SCAN supercell, relaxed in a fixed cell", "program": "dft", "known_error": "In 25 pure metals the vacancy's energy was 0.3 eV from the measured one on average and up to 1.1 eV off; no alloy or metallic compound was checked, and of magnetic compounds only two oxides, whose O vacancies were 0.3 and 0.9 eV too high."}, "notes": ["It is in a supercell of 76 atoms that repeats every 10.7 Å.", "In the compound the chemical potential of Pd is at most its element's, and wherever it is lower, the vacancy costs less by as much."], "values": {"formation_energy_with_its_atom_put_in_its_element_eV": 1.42, "the_same_with_no_atom_moved_eV": 1.65, "element_as": "fcc Pd (space group Fm-3m, ferromagnetic in r²SCAN, unlike the real metal; the moments lower that metal by about 10 meV per Pd atom)", "change_of_net_moment_muB": 0.0}, "structure": {"cell": {"a": 8.567, "c": 12.295}, "sites": [["Y", "6c", 0, 0, 0.3388], ["Pd", "6c", 0, 0, 0.1065], ["Cu", "9d", 0.5, 0, 0.5], ["Cu", "18f", 0.2959, 0, 0], ["Cu", "18h", 0.1647, 0.8353, 0.4863]], "relaxed_in": "r²SCAN", "starting_structure": "a calculated one from the Alexandria database"}, "ground_state": {"method": "r²SCAN", "program": "dft", "energy_above_hull_meV_per_atom": 31, "magnetic_order": "none"}, "notes_on_the_results": {"notes": ["Relaxing moves the nearest atoms: 12 Cu by 0.01 Å inwards on average; 1 Pd by 0.37 Å inwards; 1 Y by 0.02 Å inwards.", "A learned potential (PET-OMat) gave DFT its first guess, and found no other low minimum by pushing the atoms around this vacancy. From the undistorted crystal, DFT reached the same energy."]}, "run_times": {"this_property": ["The learned potential PET-OMat, relaxations of a supercell with a vacancy (75 atoms, 1 defect position): 26 s on 16 vCPUs (Intel Xeon).", "r²SCAN relaxation in a fixed cell, 3 runs (3×3×3 k-mesh): from 67 s (76 atoms, 5 steps) to 3.6 min (75 atoms, 5 steps) on 16 vCPUs, summing to 5.9 min.", "r²SCAN single point, 7 runs: from 45 s (19 atoms, 700 k-points) to 7.3 min (75 atoms, 175 k-points) on 16 vCPUs, summing to 17 min.", "r²SCAN single point (19 atoms, 108 k-points): 25 s on 4 vCPUs (Intel Xeon).", "Together these used 6.2 vCPU-hours.", "Its runs, timed or not, include those on the perfect crystal, but not any shared ones behind its element's energy."]}}